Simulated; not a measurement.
{"material": "amorphous B₇₁Si₁₂H₉C₈ at 2.463 g/cm³", "family": "covalent amorphous films", "design": {"base": "B", "second": "H", "second_percent": 9, "third": "Si", "third_percent": 12, "fourth": "C", "fourth_percent": 8, "packing": 103}, "nominal_atomic_percent": {"B": 71.0, "C": 8.0, "H": 9.0, "Si": 12.0}, "method": "One cell of this glass, which learned potentials quenched from the melt and DFT then relaxed. One cell's values scatter about the glass's. Springs hindered gas molecules from forming while it was hot, and where there is Si they also hinder any O from bonding to C or H. The density is an input. So fast a quench leaves far more dangling bonds than a real film has, and the composition may really crystallise or unmix. VASP then calculated the cells in r²SCAN+rVV10 at one k-point, without spin. A cell counts as relaxed if no force is over 0.15 eV/Å. A learned potential proposes how the ions follow a strain or a field, and directions in which it slides are pinned. That can leave one cell's modulus a fifth too high. The moduli are Voigt's averages, an upper bound. Neighbours are counted within 0.4 Å of the sum of their covalent radii but not across four-membered rings, and their means are over the atoms other than hydrogen. The mean bond length averages each kind of bond's median, and leaves out bonds to hydrogen. The formation energy is from the elements' crystals and molecules, whose runs had their own cutoff and k-meshes, with no correction. The electrons' responses are plain r²SCAN's. The spectrum is of independent electrons on a finer mesh, with the empty bands raised by HSE06's shift. The index is at 633 nm, from ε∞ in a finite field, with that spectrum's dispersion. A defect's absorption can pull a cell's index below √ε∞.", "check_against_measurements": {"summary": "Against measurements on deposited films, at their measured densities, this method's mean error, and its root-mean-square error in a change, were: Young's modulus 15% high and 31% (9 cases, and 4 with no value); index 31% high and 76% (10 cases, and 7 with no value); dielectric constant κ 4% low and 23% (13 cases, and 1 with no value). Over amorphous materials of all sorts, they were 1% high and 2% for 50 bond lengths, and 1% high and 13% for 53 coordination numbers. The index did no better than predicting no change. No formation energy or thermal conductivity was compared.", "properties": {"Young's modulus": {"bar": "missed, with an error in a change of 31%, against a bar of 22% and 143% for predicting no change", "least_change_taken_as_resolved": "37%"}, "dielectric constant κ": {"bar": "missed, with an error in a change of 23%, against a bar of 15% and 40% for predicting no change", "least_change_taken_as_resolved": "27%"}, "mean bond length": {"bar": "missed, with an error in a change of 2.7% among films, against a bar of 2% and 22% for predicting no change", "least_change_taken_as_resolved": "4%"}, "mean coordination number": {"bar": "missed, with an error in a change of 13% (15% among films), against a bar of 10% and 69% for predicting no change", "least_change_taken_as_resolved": "17%"}}, "failed": {"refractive index": "an error in a change of 76%, against a bar of 3.5% and 18% for predicting no change"}}, "atoms_in_the_cell": {"B": 78, "C": 9, "H": 10, "Si": 13}, "density_g_per_cm3": 2.463, "youngs_modulus_gpa": 289.379, "mean_coordination": 5.46, "mean_bond_length_angstrom": 1.826, "formation_energy_ev_per_atom": 0.228, "pressure_gpa": 5.509, "bulk_modulus_gpa": 167.08, "shear_modulus_gpa": 119.446, "hse06_gap_between_levels_at_gamma_ev": 0.384, "failures": ["It gave no response to a field. The electrons didn't reach self-consistency."], "structure_from_the_learned_potential": {"cubic_cell_side_angstrom": 9.634, "positions_angstrom": {"B": [[6.825, 3.644, 0.771], [9.227, 0.527, 3.169], [5.798, 0.457, 0.363], [6.515, 5.604, 8.403], [3.537, 0.017, 5.227], [0.185, 7.539, 5.563], [7.151, 3.865, 8.739], [5.966, 7.452, 1.052], [6.022, 9.397, 3.172], [7.84, 9.633, 7.114], [0.459, 3.093, 8.272], [4.35, 7.924, 1.415], [4.357, 5.073, 0.755], [8.517, 2.633, 8.379], [8.386, 6.405, 6.061], [1.37, 7.171, 0.217], [7.298, 6.736, 7.448], [1.063, 2.973, 2.967], [5.029, 0.927, 5.422], [2.261, 0.806, 4.466], [1.617, 0.158, 2.978], [7.787, 8.323, 8.446], [5.928, 4.945, 1.492], [5.782, 6.065, 0.257], [3.105, 8.998, 3.73], [6.94, 0.348, 1.663], [4.254, 5.27, 4.793], [1.56, 2.277, 7.263], [5.51, 7.777, 2.731], [5.265, 0.899, 1.994], [1.345, 8.89, 7.854], [0.793, 7.416, 7.141], [8.945, 7.512, 1.886], [1.203, 5.383, 0.566], [4.61, 5.676, 8.691], [8.516, 8.3, 3.283], [7.939, 1.473, 2.403], [0.747, 6.249, 8.543], [0.19, 4.347, 3.71], [0.047, 1.922, 0.087], [3.664, 1.747, 4.557], [2.159, 7.325, 8.195], [5.18, 3.466, 1.203], [7.912, 3.107, 1.877], [2.84, 4.943, 5.681], [6.976, 2.049, 8.163], [8.006, 4.15, 3.399], [8.272, 7.81, 4.891], [6.754, 2.649, 3.128], [7.114, 8.979, 5.637], [7.237, 5.182, 0.256], [3.788, 2.56, 3.044], [5.597, 2.934, 9.279], [8.236, 2.25, 5.727], [3.625, 6.59, 5.956], [5.196, 8.536, 9.538], [6.468, 8.271, 7.222], [0.486, 5.549, 2.196], [7.41, 1.503, 4.304], [8.925, 6.979, 7.867], [3.864, 6.958, 7.728], [9.281, 8.74, 7.624], [4.354, 9.126, 2.62], [0.728, 4.63, 8.687], [2.703, 4.323, 1.09], [7.195, 3.248, 4.705], [0.369, 8.676, 2.552], [6.845, 7.258, 5.795], [9.384, 3.89, 2.246], [6.942, 8.729, 0.351], [3.423, 7.954, 5.024], [9.136, 1.029, 4.838], [4.234, 9.571, 0.94], [0.85, 1.534, 3.89], [4.072, 3.831, 9.282], [8.943, 9.158, 5.807], [7.122, 8.269, 2.082], [9.405, 2.238, 1.722]], "C": [[4.521, 2.365, 5.74], [1.81, 6.171, 2.911], [2.58, 3.367, 2.441], [5.006, 8.21, 7.961], [6.353, 0.359, 4.669], [5.206, 2.466, 2.433], [0.375, 8.19, 0.994], [7.921, 1.616, 7.124], [5.796, 1.476, 8.876]], "H": [[5.049, 1.256, 8.094], [4.175, 5.45, 3.586], [1.862, 5.561, 6.0], [8.24, 5.713, 0.529], [9.319, 3.125, 5.901], [8.996, 6.27, 2.191], [7.607, 5.262, 3.316], [6.011, 5.282, 2.604], [2.05, 0.582, 1.962], [3.208, 0.352, 0.469]], "Si": [[5.314, 6.96, 4.568], [2.512, 0.738, 8.277], [5.51, 3.869, 5.372], [5.399, 4.198, 7.609], [2.966, 3.128, 6.325], [2.886, 6.547, 1.398], [2.111, 2.734, 9.319], [2.286, 4.64, 3.803], [4.246, 9.576, 7.074], [0.185, 9.589, 9.451], [8.706, 4.523, 5.326], [1.13, 0.671, 6.149], [1.551, 7.589, 4.039]]}}, "structure_relaxed_by_dft": {"cubic_cell_side_angstrom": 9.634, "positions_angstrom": {"B": [[6.938, 3.59, 0.65], [9.289, 0.536, 3.212], [5.754, 0.485, 0.329], [6.494, 5.678, 8.412], [3.607, 0.007, 5.302], [0.19, 7.599, 5.492], [7.132, 3.98, 8.627], [5.922, 7.479, 1.045], [6.034, 9.401, 3.14], [7.843, 0.019, 7.126], [0.341, 3.027, 8.426], [4.307, 7.95, 1.384], [4.441, 5.065, 0.784], [8.329, 2.92, 8.076], [8.355, 6.462, 6.065], [1.319, 7.042, 0.19], [7.259, 6.804, 7.448], [1.136, 2.958, 3.039], [5.081, 0.959, 5.325], [2.248, 0.771, 4.577], [1.593, 0.093, 3.049], [7.729, 8.323, 8.462], [6.04, 4.903, 1.465], [5.829, 6.077, 0.299], [3.116, 9.025, 3.772], [6.958, 0.355, 1.632], [4.298, 5.253, 4.761], [1.551, 2.315, 7.341], [5.479, 7.787, 2.726], [5.293, 0.917, 1.98], [1.362, 8.952, 7.826], [0.689, 7.529, 7.058], [8.913, 7.495, 1.852], [1.404, 5.19, 0.645], [4.631, 5.712, 8.731], [8.473, 8.273, 3.259], [7.996, 1.459, 2.373], [0.745, 6.245, 8.258], [0.237, 4.304, 3.77], [0.474, 1.904, 0.259], [3.676, 1.65, 4.608], [2.076, 7.323, 8.095], [5.269, 3.41, 1.145], [8.012, 3.075, 1.814], [2.881, 4.911, 5.708], [6.539, 1.501, 7.677], [8.035, 4.147, 3.347], [8.243, 7.857, 4.88], [6.823, 2.656, 3.083], [7.105, 9.031, 5.644], [7.27, 5.194, 0.228], [3.88, 2.48, 3.092], [5.692, 2.944, 9.167], [8.251, 2.329, 5.685], [3.709, 6.516, 5.915], [5.146, 8.559, 9.542], [6.422, 8.341, 7.218], [0.588, 5.47, 2.171], [7.432, 1.538, 4.281], [8.893, 7.059, 7.862], [3.893, 6.906, 7.664], [9.236, 8.804, 7.698], [4.338, 9.149, 2.624], [0.753, 4.704, 8.679], [2.86, 4.298, 1.295], [7.204, 3.293, 4.663], [0.336, 8.634, 2.548], [6.813, 7.334, 5.778], [9.44, 3.867, 2.3], [6.91, 8.751, 0.332], [3.415, 7.943, 5.023], [9.13, 1.073, 4.866], [4.208, 9.616, 0.956], [0.884, 1.515, 3.959], [4.118, 3.833, 9.29], [8.92, 9.205, 5.81], [7.095, 8.266, 2.056], [9.525, 2.212, 1.792]], "C": [[4.576, 2.323, 5.821], [1.846, 6.158, 2.93], [2.678, 3.321, 2.562], [4.995, 8.246, 7.97], [6.37, 0.39, 4.628], [5.273, 2.472, 2.427], [0.4, 8.135, 0.974], [7.82, 1.725, 7.111], [5.578, 1.437, 8.747]], "H": [[4.583, 1.28, 8.315], [4.154, 5.352, 3.553], [1.907, 5.575, 5.978], [8.301, 5.711, 0.474], [9.318, 3.245, 5.985], [9.059, 6.242, 2.139], [7.713, 5.295, 3.285], [6.11, 5.191, 2.597], [2.033, 0.513, 2.032], [3.14, 0.458, 0.576]], "Si": [[5.304, 6.967, 4.563], [2.404, 0.845, 8.565], [5.51, 3.855, 5.383], [5.394, 4.259, 7.591], [3.005, 3.101, 6.366], [2.915, 6.504, 1.432], [2.105, 3.107, 9.257], [2.301, 4.618, 3.875], [3.55, 8.983, 7.222], [0.301, 9.594, 9.482], [8.658, 4.575, 5.315], [1.069, 0.772, 6.197], [1.569, 7.573, 4.041]]}}, "run_times": ["melt and quenches on learned NEPs in LAMMPS, and an anneal on PET-MAD-S 1.6, 6 runs (106 to 110 atoms): 5,676 to 5,996 s each on 4 vCPUs (AMD EPYC).", "r²SCAN+rVV10 relaxation in VASP, 6 runs (106 to 110 atoms): 427 to 2,047 s each on 16 vCPUs (AMD EPYC, Intel Xeon).", "r²SCAN response to a field in VASP, 2 runs (107 to 110 atoms): 942 to 988 s each on 16 vCPUs (AMD EPYC, Intel Xeon).", "r²SCAN+rVV10 force constants in VASP, 2 runs (107 to 110 atoms): 498 to 1,041 s each on 16 vCPUs (AMD EPYC, Intel Xeon).", "r²SCAN+rVV10 elastic constants in VASP, 6 runs (106 to 110 atoms): 527 to 1,629 s each on 16 vCPUs (AMD EPYC, Intel Xeon).", "HSE06 levels in VASP, 4 runs (107 to 110 atoms): 55 to 61 s each on 16 vCPUs (AMD EPYC, Intel Xeon).", "r²SCAN optical spectrum in VASP, 4 runs (107 to 110 atoms): 173 to 291 s each on 16 vCPUs (AMD EPYC).", "r²SCAN response to a field in VASP, with no result, 2 runs: 1,541 to 3,025 s each on 16 vCPUs (AMD EPYC, Intel Xeon)."]}